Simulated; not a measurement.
{"film": "amorphous SnO₂", "guest": "Pt", "method": "Plane-wave PAW DFT in our DFT code, at Γ, in fixed periodic cells with one added atom of the guest. Many starts were proposed by a learned potential, and r²SCAN found every structure here, with a cutoff of 330 eV, coarse grids and a held total spin. Energies are single points at those structures, with a free spin and the program's search for lower electronic states, in r²SCAN, r²SCAN+rVV10 and PBEsol at 570 eV, and in HSE06 and DD-PBE0 at 510 eV. (The cutoffs are smooth, and the program's warnings quote their upper ends, 10% higher.) Another method may prefer another site, spin or path than r²SCAN's. DD-PBE0 is PBE0 with 1/ε∞ of exact exchange, here 0.23. A full shell with a wide gap was tested for a magnetic state only in r²SCAN. There is no spin–orbit coupling, and no thermal or zero-point term. A cell's highest filled and lowest empty Kohn–Sham levels are given where they lie at the guest, shifted for its images, which can put them outside the gap.", "cells": "The film is modelled by 6 periodic cells, with no surface, which were chosen from 8 for a low energy and a wide gap. First the learned potential PET-MAD-S 1.6 quenched them from the melt at a median rate of about 60 K/ps, with springs to keep hot anions from pairing. r²SCAN, in an earlier build of our DFT code, then aged each by keeping whichever of over 100 local disturbances lowered it, and r²SCAN+rVV10 relaxed it to zero stress. This record uses 2 of them.", "check_against_measurements": "We found no measured energy of solution or charge level to check these against. Ten ions' bonds in silica, two silicate glasses and As₂Se₃ were a mean of 3.7% from those in X-ray absorption, and mostly too long, which missed our mark of 3%. The measured ions have compensating charges nearby, which these lack, and six are in a glass of another composition.", "known_errors": "Cells scatter by a median 0.14 eV, and in 10 trials another seed's first search moved the stablest energy by a mean of 0.15 eV (each about 6% of a typical one), and at worst by 0.65 eV. In cells four times as large, 9 energies at charge +1 moved by a mean of 0.02 eV (about 1%), 16 at +2 by 0.10 eV (2%), and 10 at higher charges by 0.25 eV (5%), and at worst by 0.53 eV. About a tenth of charged sites have a potential that is centred away from the guest, and can be further off. VASP's r²SCAN, at the same structures, differed from 21 energies of solution by a mean of 0.04 eV (1.5%). A search twice as hard found a site over 0.1 eV lower for 16 of 81 charges, and ended that much higher for 3. Real films have rarer and deeper sites, and other defects, than a few small cells do, and their density may differ.", "film_alone": {"atoms_in_a_cell": {"O": 70, "Sn": 35}, "density_g_per_cm3": 6.86, "r²SCAN_permittivity_at_Γ_as_a_median_of_three_cells": {"static": 14.66, "optical": 4.26}, "gap_at_Γ_eV": {"r²SCAN": 1.22, "r²SCAN+rVV10": 1.19, "PBEsol": 0.62, "HSE06": 2.26, "DD-PBE0": 2.8}}, "definitions": "An energy of solution is that of moving one atom from its own crystal (fcc Pt, relaxed in each semilocal method on a dense mesh), or from the vacuum, to the lowest site found in a cell. Any electrons go to or from the middle of that method's gap. A real contact sets another Fermi level, and each eV higher adds the charge × 1 eV, so a negative energy needn't mean that the metal dissolves. A charge is the whole cell's, and needn't be the guest's oxidation state. Its images are corrected by Kumagai and Oba's scheme. Charges from −1 to +4 were tried. A learned potential relaxed over 100 starts in a cell, in its voids and its bonds, and at each charge r²SCAN relaxed the lowest few and some others. In cell 1 r²SCAN also started from low sites found there for Mn and Ti. The guest replaces no atom, so a slow reaction with the film could end lower. A charge has values only if r²SCAN leaves no loose electron, hole or spin in the film in at least half of the cells, though the film's own bonds may take up or give a pair of electrons. A level under 0 or over the gap lies in a band. Two of the film's atoms count as bonded up to 0.33 Å over their covalent radii's sum, unless both are Si, Ge, B or P and they share two or more N, O or C neighbours. A bond is listed as broken or made only if their distance also changes by over 0.5 Å, and a metal's contacts with metals, Si or Ge aren't listed.", "stablest_charge_at_mid-gap": {"r²SCAN": "+4", "r²SCAN+rVV10": "+4", "PBEsol": "+4", "HSE06": "+4", "DD-PBE0": "+4"}, "references'_moments_μB": {"the_free_atom": 2.0}, "methods_agree_on": {"the_sign_from_its_crystal": true, "the_sign_from_the_free_atom": true}, "charges_with_no_value": {"−1": "In r²SCAN an electron lies in the film, away from the guest, in most or all of the cells.", "0": "In r²SCAN an electron lies in the film, away from the guest, in most or all of the cells.", "+1": "In r²SCAN an electron lies in the film, away from the guest, in most or all of the cells.", "+2": "In r²SCAN an electron lies in the film, away from the guest, in most or all of the cells.", "+3": "In r²SCAN an electron lies in the film, away from the guest, in most or all of the cells."}, "doubts": ["Some of these results are doubtful; see the notes after them."], "notes_on_the_results": {"doubts": ["At charge +4, the cells' sites rank quite differently in HSE06 and DD-PBE0 than in r²SCAN, so the mean there is probably too high, and its levels unsure."]}, "run_times": ["the guest's starting places, by geometry alone, 2 runs: 7 s each on 4 vCPUs (AMD EPYC 9755).", "relaxations with a learned potential, and not DFT, 24 runs (106 atoms): 5 to 15 s each on one shared H100.", "relaxations at each charge, in r²SCAN at the searches' cutoff, in our DFT code, 2 runs (106 atoms): 114 to 164 s each on one H100.", "relaxations at each charge, in r²SCAN at the searches' cutoff, in our DFT code, 4 runs (106 atoms): 294 to 608 s each on 4 vCPUs (AMD EPYC 9755).", "single points in r²SCAN, then r²SCAN+rVV10, then PBEsol, with the search for lower states, in our DFT code, 8 runs (105 to 106 atoms): 126 to 290 s each on 8 vCPUs (AMD EPYC, AMD EPYC 9755).", "single points in HSE06, then DD-PBE0, with the search for lower states, in our DFT code, 2 runs (105 atoms): 25 to 34 s each on one H200.", "relaxations of the film with the guest taken out, in r²SCAN at the searches' cutoff, in our DFT code, 2 runs (105 atoms): 471 to 1,185 s each on 4 vCPUs (AMD EPYC 9755).", "single points in r²SCAN, with the search for lower states, in our DFT code, 2 runs (105 atoms): 114 to 138 s each on 8 vCPUs (AMD EPYC 9755).", "single points in HSE06, then DD-PBE0, with the search for lower states, in our DFT code, 6 runs (106 atoms): 28 to 38 s each on one H100.", "the free atom in r²SCAN, in our DFT code (1 atoms): 597 s on 8 vCPUs (Intel Xeon).", "the free atom in r²SCAN+rVV10, in our DFT code (1 atoms): 1,055 s on 8 vCPUs (Intel Xeon).", "the free atom in PBEsol, in our DFT code (1 atoms): 42 s on 8 vCPUs (AMD EPYC).", "the free atom in HSE06, in our DFT code (1 atoms): 280 s on 8 vCPUs (Intel Xeon).", "the free atom in DD-PBE0, in our DFT code (1 atoms): 95 s on 8 vCPUs (AMD EPYC 9755).", "the guest's own crystal, relaxed in r²SCAN, in our DFT code (1 atoms): 18 s on 8 vCPUs (Intel Xeon).", "the guest's own crystal, relaxed in r²SCAN+rVV10, in our DFT code (1 atoms): 19 s on 8 vCPUs (Intel Xeon).", "the guest's own crystal, relaxed in PBEsol, in our DFT code (1 atoms): 13 s on 8 vCPUs (Intel Xeon)."]}